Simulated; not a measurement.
{"title": "On CoCl₂(10-14) with one added CoCl₂ unit, one Co atom takes 1 PEt₃", "sort": "ligand addition", "process": "A model of a step in thermal atomic layer etching. Materials and reagents are varied systematically, so this pair needn't be a known or workable etch.", "surface": "CoCl₂(10-14) with one added CoCl₂ unit. The reacting atom is the added Co. As prepared it has 4 Cl as neighbours, of which 1 Cl is terminal. But the starting surface here is a rebuilt form that a search found, 0.15 eV below the prepared one in r²SCAN+rVV10, in which the Co atom has moved 2.9 Å and has 4 Cl as neighbours.", "notation": "Each energy is that of its equation's right side less the left, so it's negative where energy is released. What isn't in square brackets is a gas. PEt₃ is triethylphosphine.", "series": [{"series": "On chlorides, heavier halides and chlorinated surfaces, a metal atom takes 1 PEt₃", "what_changes": "the surface", "here": "CoCl₂(10-14) with one added CoCl₂ unit"}, {"series": "On CoCl₂(10-14) with one added CoCl₂ unit, one Co atom takes 1 of a neutral base", "what_changes": "the ligand", "here": "PEt₃"}, {"series": "On CoCl₂(10-14) with one added CoCl₂ unit, one Co atom takes one PEt₃ after another", "what_changes": "their number", "here": 1}], "method": {"slab": "The slab was cut from the crystal, at r²SCAN+rVV10's lattice, as a stoichiometric and nonpolar one whose ending the learned potential PET-MAD chose. Both its sides were relaxed in r²SCAN+rVV10 before its lowest atoms were held. One formula unit was then put on top, in the lowest place that the potential found, as a model of a rough surface. Its ions start in high spin, all parallel. The searches for lower electronic states keep that order, and no Hubbard U is used. For this record DFT relaxed all but the 18 held atoms of the slab's 75 (Co₂₅Cl₅₀), in a periodic cell of 12.70 by 12.70 Å at 67° (1.49 nm²) that is 30 Å high.", "dft": "Plane-wave PAW DFT in our DFT code, with a cutoff of 570 eV (around which the plane waves fade out), the Γ point alone, Gaussian smearing of 0.02 eV and a dipole correction. Each gas is one molecule in a box, at the same cutoff. Structures were converged on r²SCAN+rVV10's own forces, to 0.03 eV/Å unless a doubt says otherwise, by our optimiser, in which a learned potential only chooses the next point. Each energy is then a single point with a search for lower electronic states, magnetic ones included. The values in HSE06-D3(BJ), rev-vdW-DF2, RPBE and ωB97M-V are such single points on r²SCAN+rVV10's structures, and not those methods' own minima or saddles. RPBE has no dispersion term, so can put a state that dispersion binds, as it does a large adsorbed molecule, far too high.", "search": "Each changed surface was searched with the potential PET-MAD-S 1.6, learned from r²SCAN without spin, with D3(BJ) added, in 288 to 480 relaxations from random starts, short hot dynamics, ligands placed anew and hops of anions. That potential was shown Mg in place of Co, and Zn for the reacting atom, and in a second search Co itself there, for low spin. The lowest forms were then annealed and ranked again by a second learned potential, for further starts. Only forms in which every ligand is whole and bonded to the reacting atom, and no other metal atom has moved by over 1.6 Å, were counted. Those counts include a deeper search, from new starts and with more moves of anions, for the surface without its Co atom and 2 Cl. The vacancy was also searched without the limit on moves, which gained 0.1 eV at most. More starts were then made from these states' forms and their relatives' (with other ligands, or more or fewer, on this slab or a like one), and most were first relaxed and ranked with a second learned potential. Such a start led DFT to the given form of [the starting surface] and [the surface with 1 PEt₃ on its Co atom]. This record's counts and times leave out that ranking, and the starts that weren't kept. Molecules' shapes and spins were searched with the learned potential OrbMol-v2. DFT relaxed the lowest one or few of each, and its own lowest is given. A lower form may exist.", "crystal": "The bulk crystal is CoCl₂ in the space group R-3m, relaxed in r²SCAN+rVV10, with a 7×7×7 mesh of k-points. It starts as a ferromagnet, and its largest moment in μB ends at 2.7 in HSE06-D3(BJ), 2.5 in RPBE, 2.5 in rev-vdW-DF2, 2.6 in r²SCAN+rVV10 and 2.7 in ωB97M-V."}, "known_errors": ["This sort of step hasn't been checked against measurements on surfaces.", "A search with twice the effort and another seed led DFT to a form of one of the changed surfaces over 0.1 eV lower in 11 of 46 repeated cases (by up to 1.33 eV). Those repeats were made without any deeper search. On halides, slabs with 1.5 to 2.1 times the atoms changed 12 cases' energies by 0.076 eV on average (2.1% of their mean size), and by at most 0.22. VASP, on the same structures and where it found the same total moments, changed 26 cases' energies by 0.035 eV on average (1.3% of their mean size), and by at most 0.18. A finer k-mesh changed 24 cases' energies by 0.007 eV on average (0.2% of their mean size), and by at most 0.08.", "With two or more ligands on the atom, one search alone can miss a far lower form. ", "Molecules and crystals passed our check of the changes between like cases, against measured or tabulated enthalpies, which include the vibrations that these energies lack. r²SCAN+rVV10's mean errors, with their shares of the enthalpies' mean size, were 0.17 eV (5%) for 19 sublimations of halides, 0.10 eV (9%) for 13 gaseous dimers and adducts, 0.31 eV (33%) for 9 gas reactions that each exchange two to four F for Cl (half of it from InF₃ alone) and 0.33 eV (35%) for 4 reactions that form gaseous acetylacetonates. In the first two groups its values mostly lie above the enthalpies. On r²SCAN+rVV10's structures the four shares were 4, 8, 50 and 52% in HSE06-D3(BJ); 11, 10, 39 and 46% in rev-vdW-DF2; 43, 42, 41 and 53% in RPBE; 4, 5, 35 and 24% in ωB97M-V.", "Energies are electronic ones, extrapolated to no smearing, with no zero-point, thermal or entropy terms and no spin–orbit coupling. They hold for this slab and coverage, and the slab's size wasn't varied for this case.", "These are differences between minima. No barrier was calculated, nor any decomposition of the ligands, and each gas is the one written molecule, though some would condense or form larger ones."], "values": [{"quantity": "energy to take up the last ligand", "definition": "[the starting surface] + PEt₃ → [the surface with 1 PEt₃ on its Co atom]", "eV": {"r²SCAN+rVV10": -2.41, "HSE06-D3(BJ)": -2.51, "rev-vdW-DF2": -2.16, "RPBE": -1.2, "ωB97M-V": -2.48}, "agreement": "The 4 methods with dispersion agree on the sign, and span 0.35 eV, or 15% of r²SCAN+rVV10's value. RPBE, without dispersion, has the same sign as r²SCAN+rVV10."}, {"quantity": "energy for the atom to leave with its ligands", "definition": "[the surface with 1 PEt₃ on its Co atom] → [the surface without its Co atom and 2 Cl] + CoCl₂(PEt₃)", "eV": {"r²SCAN+rVV10": 2.3, "HSE06-D3(BJ)": 2.31, "rev-vdW-DF2": 2.04, "ωB97M-V": 2.37}}, {"quantity": "energy for the atom to leave as its plain halide", "definition": "[the starting surface] → [the surface without its Co atom and 2 Cl] + CoCl₂", "eV": {"r²SCAN+rVV10": 1.56, "HSE06-D3(BJ)": 1.38, "rev-vdW-DF2": 1.44, "RPBE": 0.37, "ωB97M-V": 1.33}, "agreement": "The 4 methods with dispersion agree on the sign, and span 0.23 eV, or 15% of r²SCAN+rVV10's value. RPBE, without dispersion, has the same sign as r²SCAN+rVV10."}, {"quantity": "energy of the whole removal from this site", "definition": "[the starting surface] + PEt₃ → [the surface without its Co atom and 2 Cl] + CoCl₂(PEt₃)", "eV": {"r²SCAN+rVV10": -0.11, "HSE06-D3(BJ)": -0.19, "rev-vdW-DF2": -0.12, "RPBE": -0.82, "ωB97M-V": -0.1}, "agreement": "The 4 methods with dispersion agree on the sign, and span 0.09 eV, or 82% of r²SCAN+rVV10's value. RPBE, without dispersion, has the same sign as r²SCAN+rVV10."}, {"quantity": "energy of the whole removal from the bulk crystal", "definition": "[one Co atom's share of the bulk crystal] + PEt₃ → CoCl₂(PEt₃)", "eV": {"r²SCAN+rVV10": 0.63, "HSE06-D3(BJ)": 0.78, "rev-vdW-DF2": 0.33, "RPBE": -0.42, "ωB97M-V": 0.94}, "agreement": "The 4 methods with dispersion agree on the sign, and span 0.61 eV, or 97% of r²SCAN+rVV10's value. RPBE, without dispersion, has the opposite sign to r²SCAN+rVV10."}], "notes": ["For CoCl₂(PEt₃), a form whose total moment is 2 μB smaller lies only 0.09 eV higher in r²SCAN+rVV10. The other methods didn't calculate it.", "In rev-vdW-DF2 a slab has next to no gap where r²SCAN+rVV10 gives it one, so those values are less sure.", "HSE06-D3(BJ)'s values are less sure, since the program warned of the starting surface, the surface with 1 PEt₃ on its Co atom and the surface without its Co atom and 2 Cl (dispersion reference change).", "D3's coefficients for Co switch near these structures, by a step of about 0.05 eV for each such atom, so HSE06-D3(BJ)'s values, and any that build on them, are less sure."], "states": {"about": "All of these are r²SCAN+rVV10's, unless a key names another method. An atom's number is its place in the cell, and a bonded neighbour is any atom within about 1.3 times the sum of the covalent radii. Atoms' moments are Hirshfeld's. A slab's gap and edges are those of the whole thin slab at its k-points, surface states and underside included, so they aren't the material's own. Where a molecule has no bound empty level, its LUMO is a state of its box. The dipole is the whole cell's, and is positive where its positive end is on top. Numbers differ from state to state. Positions are those of the reacting atom, its ligands and their bonded neighbours, or of the atoms around a vacancy, with the vacuum along +z.", "each": [{"state": "the starting surface", "formula": "Co₂₅Cl₅₀", "other_starts_relaxed_by_dft_lie_higher_by_eV": [0.15], "bonded_neighbours_Å": {"Co73": "Cl74 2.19, Cl75 2.19, Cl63 2.30, Cl45 2.39"}, "bonds_that_tie_it_to_the_surface_Å": {"Co73": [2.19, 2.19, 2.3, 2.39]}, "bader_charges_e": {"Co73": 1.1}, "moments_muB": {"cell": 75.0, "Co73": 2.51, "sizes on the other Co": "2.62 to 2.64"}, "gap_eV": {"r²SCAN+rVV10": 1.24, "HSE06-D3(BJ)": 3.71}, "band_edges_from_the_vacuum_eV": {"r²SCAN+rVV10": {"highest_filled": -6.59, "lowest_empty": -5.35}, "HSE06-D3(BJ)": {"highest_filled": -7.79, "lowest_empty": -4.08}}, "dipole_e_Å": -0.15, "positions_Å": "Cl45 9.24 -4.32 13.93; Cl63 7.39 -1.58 14.16; Co73 8.33 -3.00 15.70; Cl74 10.11 -1.91 16.36; Cl75 6.64 -4.23 16.36"}, {"state": "the surface with 1 PEt₃ on its Co atom", "formula": "Co₂₅PC₆H₁₅Cl₅₀", "other_starts_relaxed_by_dft_lie_higher_by_eV": [0.13, 0.56, 0.63, 0.65, 0.9, 0.95, 1.02], "bonded_neighbours_Å": {"Co73": "Cl74 2.23, Cl75 2.23, Cl63 2.32, P76 2.28"}, "bonds_that_tie_it_to_the_surface_Å": {"Co73": [2.23, 2.23, 2.32]}, "ligands'_bonds_to_metal_atoms_Å": ["PEt₃: P76–Co73 2.28"], "rise_from_its_starting_place_Å": 0.53, "bader_charges_e": {"Co73": 1.01, "P76": 1.66, "sum over the ligands": 0.3}, "moments_muB": {"cell": 75.0, "Co73": 2.52, "sizes on the other Co": "2.61 to 2.64"}, "gap_eV": {"r²SCAN+rVV10": 1.51, "HSE06-D3(BJ)": 3.83}, "band_edges_from_the_vacuum_eV": {"r²SCAN+rVV10": {"highest_filled": -5.64, "lowest_empty": -4.14}, "HSE06-D3(BJ)": {"highest_filled": -6.6, "lowest_empty": -2.77}}, "dipole_e_Å": 0.82, "positions_Å": "Cl63 7.35 -1.49 13.98; Co73 7.65 -1.92 16.23; Cl74 9.87 -1.95 16.35; Cl75 6.75 -3.95 16.36; P76 6.51 -0.21 17.21; C77 4.78 -0.29 16.60; C78 3.86 0.86 17.00; C79 7.19 1.40 16.67; C80 8.58 1.69 17.23; C81 6.40 -0.13 19.03; C82 5.70 -1.34 19.63; H83 4.39 -1.26 16.93; H84 4.85 -0.37 15.51; H85 3.78 0.95 18.09; H86 2.86 0.68 16.62; H87 4.21 1.81 16.60; H88 6.48 2.20 16.95; H89 7.21 1.37 15.58; H90 8.97 2.61 16.79; H91 8.57 1.81 18.31; H92 9.28 0.88 16.97; H93 5.90 0.80 19.31; H94 7.43 -0.06 19.40; H95 4.65 -1.39 19.33; H96 5.74 -1.31 20.72; H97 6.18 -2.27 19.30"}, {"state": "PEt₃", "formula": "PC₆H₁₅", "other_starts_relaxed_by_dft_lie_higher_by_eV": [0.1], "bader_charges_e": {"P1": 1.51}}, {"state": "the surface without its Co atom and 2 Cl", "formula": "Co₂₄Cl₄₈", "other_starts_relaxed_by_dft_lie_higher_by_eV": [1.27], "bonded_neighbours_Å": {"Cl62": "Co15 2.32, Co17 2.32", "Cl45": "Co7 2.42, Co17 2.49, Co15 2.49", "Co17": "Cl62 2.32, Cl63 2.32, Cl47 2.35, Cl49 2.49, Cl45 2.49", "Co15": "Cl62 2.32, Cl72 2.32, Cl44 2.35, Cl60 2.49, Cl45 2.49", "Cl72": "Co10 2.32, Co15 2.32", "Co10": "Cl61 2.32, Cl72 2.32, Cl58 2.35, Cl60 2.49, Cl59 2.49"}, "moments_muB": {"cell": 72.0, "sizes on the other Co": "2.62 to 2.64"}, "gap_eV": {"r²SCAN+rVV10": 1.56, "HSE06-D3(BJ)": 3.9}, "dipole_e_Å": 0.01, "positions_Å": "Co10 17.50 11.90 13.64; Co15 14.56 9.95 13.64; Co17 11.62 8.00 13.64; Cl45 14.06 7.51 13.74; Cl62 12.31 10.15 14.15; Cl72 15.25 12.10 14.15"}, {"state": "CoCl₂(PEt₃)", "formula": "CoPC₆H₁₅Cl₂", "other_starts_relaxed_by_dft_lie_higher_by_eV": [0.09, 0.1, 0.19], "bonded_neighbours_Å": {"Co1": "Cl2 2.13, Cl3 2.15, P4 2.30"}, "bader_charges_e": {"Co1": 0.96, "Cl2": -0.63, "Cl3": -0.63, "P4": 1.68}, "moments_muB": {"molecule": 3.0, "Co1": 2.5, "Cl2": 0.19, "Cl3": 0.18}, "homo_lumo_gap_eV": {"r²SCAN+rVV10": 1.74, "HSE06-D3(BJ)": 3.62}, "positions_Å": "Co1 8.26 7.32 11.68; Cl2 9.89 6.10 12.29; Cl3 6.24 7.89 12.14; P4 8.73 8.73 9.92; C5 10.43 8.63 9.25; C6 10.73 7.27 8.63; C7 7.60 8.47 8.50; C8 7.83 9.38 7.29; C9 8.50 10.47 10.40; C10 9.23 10.82 11.70; H11 11.10 8.81 10.09; H12 10.57 9.44 8.53; H13 11.77 7.23 8.30; H14 10.57 6.47 9.35; H15 10.11 7.08 7.75; H16 7.69 7.42 8.22; H17 6.59 8.59 8.90; H18 7.71 10.43 7.55; H19 7.11 9.15 6.51; H20 8.83 9.24 6.87; H21 8.82 11.12 9.58; H22 7.42 10.61 10.53; H23 8.86 10.22 12.53; H24 10.30 10.65 11.61; H25 9.08 11.87 11.95"}, {"state": "CoCl₂", "formula": "CoCl₂", "bonded_neighbours_Å": {"Co1": "Cl2 2.06, Cl3 2.06"}, "bader_charges_e": {"Co1": 1.06, "Cl3": -0.53}, "moments_muB": {"molecule": 3.0, "Co1": 2.58, "Cl2": 0.21, "Cl3": 0.21}}]}, "run_times": ["r²SCAN+rVV10 relaxation in our DFT code, with the learned potential PET-MAD choosing the steps, 15 runs (72 to 97 atoms): 349 to 2,242 s each on 16 vCPUs (AMD EPYC, AMD EPYC 9755, Intel Xeon).", "r²SCAN+rVV10 single point in our DFT code, with a search for lower electronic states, 15 runs (72 to 97 atoms): 265 to 1,312 s each on 16 vCPUs (AMD EPYC, AMD EPYC 9755, Intel Xeon).", "search for low forms with the learned potential PET-MAD and D3(BJ), 6 runs (72 to 97 atoms): 703 to 1,332 s each on 16 vCPUs (AMD EPYC, Intel Xeon).", "search for low forms with the learned potential PET-MAD and D3(BJ) (75 atoms): 936 s on 32 vCPUs (AMD EPYC).", "rev-vdW-DF2 single point in our DFT code, with a search for lower electronic states, 4 runs (72 to 97 atoms): 110 to 640 s each on 16 vCPUs (AMD EPYC, AMD EPYC 9755).", "RPBE single point in our DFT code, with a search for lower electronic states, 4 runs (72 to 97 atoms): 76 to 450 s each on 16 vCPUs (AMD EPYC, AMD EPYC 9755).", "HSE06-D3(BJ) single point in our DFT code, with a search for lower electronic states, 4 runs (72 to 97 atoms): 45 to 56 s each on one H100.", "ωB97M-V single point in our DFT code, with a search for lower electronic states, 3 runs (72 to 97 atoms): 138 to 167 s each on one H100.", "anneals by molecular dynamics, and relaxations with a learned potential, and not DFT, 3 runs (72 to 97 atoms): 70 to 110 s each on one shared H100.", "search for a molecule's low forms with the learned potential OrbMol-v2, 3 runs (3 to 25 atoms): 11 to 133 s each on 8 vCPUs (AMD EPYC, Intel Xeon).", "r²SCAN+rVV10 relaxation of a molecule in our DFT code, with the learned potential OrbMol-v2 choosing the steps, 7 runs (3 to 25 atoms): 30 to 650 s each on 16 vCPUs (AMD EPYC, Intel Xeon).", "r²SCAN+rVV10 single point of a molecule in our DFT code, with a search for lower electronic states, 3 runs (3 to 22 atoms): 62 to 79 s each on 8 vCPUs (AMD EPYC).", "rev-vdW-DF2 single point of a molecule in our DFT code, with a search for lower electronic states, 2 runs (3 to 22 atoms): 40 s each on 8 vCPUs (AMD EPYC).", "RPBE single point of a molecule in our DFT code, with a search for lower electronic states, 2 runs (3 to 22 atoms): 18 to 25 s each on 8 vCPUs (AMD EPYC).", "HSE06-D3(BJ) single point of a molecule in our DFT code, with a search for lower electronic states, 2 runs (3 to 22 atoms): 15 to 17 s each on one H200.", "ωB97M-V single point of a molecule in our DFT code, with a search for lower electronic states, 2 runs (3 to 22 atoms): 21 to 27 s each on one H200.", "ωB97M-V single point in our DFT code, with a search for lower electronic states (72 atoms): 126 s on one H200.", "r²SCAN+rVV10 single point of a molecule in our DFT code, with a search for lower electronic states, 4 runs (25 atoms): 176 to 438 s each on 16 vCPUs (AMD EPYC, Intel Xeon).", "rev-vdW-DF2 single point of a molecule in our DFT code, with a search for lower electronic states (25 atoms): 223 s on 16 vCPUs (Intel Xeon).", "RPBE single point of a molecule in our DFT code, with a search for lower electronic states (25 atoms): 89 s on 16 vCPUs (AMD EPYC).", "HSE06-D3(BJ) single point of a molecule in our DFT code, with a search for lower electronic states (25 atoms): 32 s on one H100.", "ωB97M-V single point of a molecule in our DFT code, with a search for lower electronic states (25 atoms): 56 s on one H100.", "r²SCAN+rVV10 single point of the bulk crystal in our DFT code, with a search for lower electronic states (3 atoms): 8 s on 16 vCPUs (AMD EPYC).", "rev-vdW-DF2 single point of the bulk crystal in our DFT code, with a search for lower electronic states (3 atoms): 6 s on 16 vCPUs (AMD EPYC).", "RPBE single point of the bulk crystal in our DFT code, with a search for lower electronic states (3 atoms): 6 s on 16 vCPUs (AMD EPYC).", "HSE06-D3(BJ) single point of the bulk crystal in our DFT code, with a search for lower electronic states (3 atoms): 100 s on 16 vCPUs (AMD EPYC).", "ωB97M-V single point of the bulk crystal in our DFT code, with a search for lower electronic states (3 atoms): 30 s on one H200."]}